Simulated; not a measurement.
{"film": "amorphous In–Ga–Zn oxide (In:Ga:Zn = 1:3:6)", "defect": "one H in an oxygen vacancy", "method": "Plane-wave PAW DFT in VASP 6.6.1, with the potentials In_d, Ga_d_GW, Zn, O and H, at 450 eV, in a periodic amorphous cell of about 72 metal atoms, made self-consistent at the one k-point (¼, ¼, ¼). Each run begins with a rough one in PBEsol, which in a charged cell gives a BRMIX warning, as it starts from neutral atoms. Every run is a single point at a structure that r²SCAN relaxed in our DFT code, in a cell that a learned potential had quenched. A defect's structure is a minimum from a search about one site. It needn't be the lowest there, nor its charge the stable one. The cell has one defect for about 100 O, and a uniform background cancels any charge. Its O are matched to the perfect film's by the least movement, which also names any vacant site, and a distance from the defect is from the nearest of that site and its H. r²SCAN and LAK are meta-GGAs, and HSE06 is a screened hybrid. A shift is a core electron's binding energy, as XPS sees it, less its element's mean in the perfect cell. An initial-state shift has no hole, and is that of the depth of r²SCAN's 1s level, for the metals too. A shift with the hole comes from the cost in total energy of taking an electron from one atom's O 1s, In 3d, Ga 2p or Zn 2p shell and out of the cell, while the valence electrons relax, without spin, and the atoms and the other core electrons are held. That cost less the 1s level's depth is set against its mean over eight O, or two atoms of that metal, drawn at random from the perfect cell, and the difference is added to the initial-state shift. A defect's cell is aligned with the perfect one on the levels of the half of the atoms that lie furthest from the defect. The atoms described are any hydroxyl's O, the nearest metal to any H on metal and, where electrons are trapped, the nearby metal or pair of metals whose spheres gain most s electrons in r²SCAN. Beside an H, those must also match the metals that hold the electrons in our DFT code. If that leaves no O or no metal, the most changed one is added, which is that within 4 Å whose 1s level the defect moves most, up or down. In, Ga and Zn count as bonded to O within 2.65, 2.35 and 2.5 Å, and to H within 2.45, 2.2 and 2.25, and H to O within 1.3.", "film's_making": "The film is modelled by 8 cubic, periodic and stoichiometric cells of 154 atoms, with no surface and no hydrogen of their own. A learned potential cooled each from a melt, at 10 K/ps from 1,900 to 700 K, at no pressure. r²SCAN relaxed the cells to zero pressure, though a cube keeps a shear stress of about 1 GPa, and aged them: it put a vacancy (neutral, and +2) or a proton at each O, or a hydride beside each metal atom, relaxed, undid that and relaxed again, and kept any form that was over 0.04 eV lower with no O–O or metal–metal bond. A wider search can still find lower ones. A sputtered or ALD film isn't made so, and its structure may differ.", "known_errors": "An initial-state shift can have the wrong sign beside a defect: in our first 450 or so defects, r²SCAN's hole added 0.4 to 1.0 eV at a hydroxyl, and took 0.3 to 1.0 eV from a metal with trapped electrons, 0.2 ± 0.1 from a hydride's metal and 0.1 ± 0.2 from an O beside a vacancy. Beside a charged defect that was alone, with no free carriers, the shifts would be roughly 0.2 eV higher for each positive charge and lower for each negative one, which can be 100% of them, and that isn't added. The few drawn atoms leave the zero of the shifts with a hole unsure by about 0.04 eV, or 8% of a shift of 0.5 eV. In five defects' cells, a cutoff of 600 eV or four k-points moved r²SCAN's shifts by at most 0.01 eV, or 2% of their mean size. Between gases, such shifts were within about 5% of those of PySCF with all electrons, though each metal had only two or three gases. No larger cell was tried, and no second code has repeated a film.", "lab_check": "Against hydroxyls' measured O 1s shifts in eight crystalline hydroxides and oxyhydroxides, r²SCAN's were 14% (0.16 eV) off on average, mostly too small, which passes our bar of 25%. LAK's and HSE06's were 12% off. In amorphous InGaZnO₄, ZnGa₂O₄ and ZnAl₂O₄, seven separations of O 1s from a metal's line, less the same in that metal's own oxide, were 92% (0.23 eV) off in r²SCAN, which misses that bar, though the sources themselves scatter by 0.1 to 0.3 eV. The shifts of metal–metal bonds in GaSe and InSe had the right sign and were 33% too small, but are too few for a test. No shift at a vacancy or a hydride was checked.", "series": "XPS shifts: single H atoms in oxygen vacancies in amorphous In–Ga–Zn oxide (In:Ga:Zn = 1:3:6)", "cell": {"name": "cell 3, site 127", "atoms_with_no_defect": "In7 Ga21 Zn42 O84", "side_Å": 12.53, "film's_density_g/cm³": 5.44}, "charge": "+1", "hydrogen_is": "H on metal", "metals_about_the_vacant_site_in_the_perfect_film": "InZn2", "atoms_within_4_Å_of_the_defect_or_described_below,_by_their_numbers_in_this_cell,_xyz_in_Å": "the vacant site: -0.24 -0.11 -0.04; H 153: 0.00 0.00 0.00; Zn 65: 0.60 1.30 -1.07; In 2: 1.39 -0.90 0.99; Zn 53: -2.29 0.70 0.98; O 136: 1.57 -2.22 -0.79; O 151: 0.94 2.69 0.20; O 139: 0.48 1.02 2.66; O 90: -2.96 0.63 -0.76; Zn 61: 0.80 -1.38 -2.50; Zn 48: -2.54 -1.15 -1.62; O 93: 1.80 0.38 -2.36; O 96: 3.02 0.29 0.25; O 82: -2.12 -0.63 2.31; O 150: -0.03 -2.73 1.64; Ga 20: 0.00 2.61 1.77; Zn 28: -1.86 -2.43 1.45; O 146: -1.04 -1.82 -2.63; O 87: -0.64 2.26 -2.27; O 72: -1.85 2.44 1.64; O 128: -2.66 -2.71 -0.41; Zn 43: 0.53 -3.68 -0.06; Zn 50: -0.82 0.02 3.72; Ga 18: 3.58 0.07 -1.48; O 81: 2.43 -1.50 2.64", "atoms": [{"line": "O 1s of atom 90", "is": "the most changed O within 4 Å", "neighbours_(and_how_many_O_each_metal_has)": "Zn at 1.86 Å (3 O), Zn at 2.00 Å (4 O), Zn at 2.03 Å (4 O), In at 2.17 Å (5 O)", "from_the_defect_Å": 2.91, "in_the_perfect_film": "Zn at 1.93 Å (4 O), Zn at 1.95 Å (4 O), Zn at 2.01 Å (4 O), In at 2.14 Å (5 O)", "moved_from_there_Å": 0.05, "initial-state_shift_in_r²SCAN_eV": 0.77, "of_which_the_change_from_the_perfect_film_eV": 0.47, "shift_with_the_hole_eV": {"r²SCAN": 0.6, "LAK": 0.6, "HSE06": 0.61}}, {"line": "Zn 2p of atom 65", "is": "the nearest metal to an H on metal", "neighbours": "O at 1.92, 1.97 and 1.99 Å; H at 1.79 Å; nearest metal Zn at 2.88 Å", "from_the_defect_Å": 1.79, "in_the_perfect_film": "O at 1.95, 1.95, 1.98 and 2.03 Å; nearest metal Zn at 2.88 Å", "moved_from_there_Å": 0.07, "initial-state_shift_in_r²SCAN_eV": 0.84, "of_which_the_change_from_the_perfect_film_eV": 0.98, "shift_with_the_hole_eV": {"r²SCAN": 0.5, "LAK": 0.5, "HSE06": 0.52}}], "other_atoms_within_4_Å": {"columns": "the atom (and its neighbours), its distance from the defect in Å, its initial-state shift in r²SCAN, and the change in that from the perfect film, in eV", "rows": ["In 2 (4 O and 1 H, was 5 O) 1.92 0.67 0.55", "Zn 53 (3 O, was 4 O) 2.43 1.13 1.20", "O 136 (In2Zn2) 2.84 0.04 0.16", "O 151 (GaZn2) 2.86 -0.19 0.16", "O 139 (GaZn2) 2.88 0.33 0.18", "Zn 61 (4 O) 2.96 0.04 0.17", "Zn 48 (4 O) 2.98 0.20 0.20", "O 93 (Ga2Zn2) 3.00 0.67 0.14", "O 96 (InGaZn) 3.05 0.03 0.12", "O 82 (GaZn3) 3.05 0.88 0.39", "O 150 (InGaZn2) 3.12 0.19 0.21", "Ga 20 (4 O) 3.15 -0.12 0.15", "Zn 28 (4 O) 3.19 0.37 0.19", "O 146 (GaZn2) 3.21 -0.09 0.16", "O 87 (InZn3) 3.27 0.33 0.14", "O 72 (Ga2Zn) 3.44 0.51 0.34", "O 128 (GaZn3) 3.57 0.51 0.12", "Zn 43 (4 O) 3.65 0.22 0.10", "Zn 50 (4 O) 3.80 -0.03 0.10", "Ga 18 (4 O) 3.88 0.21 0.06", "O 81 (In2Zn2) 3.88 -0.03 0.04"]}, "initial-state_shifts_in_r²SCAN_of_the_cell's_83_O": {"mean_change_from_the_perfect_film_of_the_13_within_4_Å_eV": 0.2, "greatest_eV": {"here": 1.11, "at_the_same_sites_in_the_perfect_film": 1.12}, "number_over_+0.8_eV": {"here": 2, "at_the_same_sites_in_the_perfect_film": 1}}, "rough_addition_to_the_shifts_beside_the_defect_if_it_were_alone,_with_no_background_or_free_carriers,_as_a_point_charge_in_the_film's_calculated_static_permittivity_eV": 0.23, "mean_seconds_for_one_hole_on_16_vCPUs,_with_the_last_two_starting_from_r²SCAN's_orbitals": {"the start in PBEsol": 202, "r²SCAN": 254, "LAK": 306, "HSE06": 2016}, "run_times": ["r²SCAN ground state, with core levels and field gradients, in VASP, 2 runs (154 atoms): 355 to 500 s each on 16 vCPUs (AMD EPYC, Intel Xeon).", "single points with a core hole in r²SCAN, then LAK, then HSE06, in VASP, 2 runs (154 atoms): 2,688 to 2,872 s each on 16 vCPUs (Intel Xeon).", "LAK ground state, with core levels and field gradients, in VASP (154 atoms): 654 s on 16 vCPUs (AMD EPYC).", "HSE06 ground state, with core levels and field gradients, in VASP (154 atoms): 2,688 s on 16 vCPUs (Intel Xeon)."]}